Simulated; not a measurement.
{"material": "amorphous SiO₂/largely crystalline HfO₂ with an oxide layer of 75% Zr and 25% Mg", "family": "dipole layers between amorphous silica and largely crystalline hafnia", "design": {"dopant": "Mg", "codopant": "Zr", "share": 75}, "added_cations_1e14_per_cm2": {"Mg": 1.81, "Zr": 5.44}, "method": "Learned potentials made this structure. NEP89 quenched the two films, and PET-MAD relaxed them, and then, with every mass set to 25 u, melted the middle of the stack at 5000 K, held it at 3200 K for 4.5 ps, cooled it to 1400 K in 9 ps and then to 100 K, and relaxed it. r²SCAN at 500 eV (PAW, Γ point, dipole correction) then relaxed it for up to 12 steps, towards 0.12 eV/Å. Atoms tagged 0 stayed where the potentials put them, and those tagged 2 moved as one body. The undoped stacks' and crystalline oxides' values were calculated beforehand in the DFT code, with the same PAW files. A threshold shift is the vacuum step of a blank, which is the same stack with a layer of HfO₂, less this stack's.", "check_against_measurements": "This method missed its check: for six elements, differences between mean shifts were 0.32 V off, where 0.25 was allowed and predicting no change gives 0.44. That supports a large change's direction, and not its size. The other quantities are unchecked. No measured shift was compared for Zr.", "limits": "There is no silicon channel, gate metal or fixed charge, and the layer was put at the interface by hand. The potentials have no explicit long-range electrostatics. PET-MAD's energies favour large dipoles more than r²SCAN's do, so it probably exaggerates differences between layers. The slab's free faces can set its gap. The melt's height is fixed by an assumed volume for each oxide, which the added thickness mostly repeats.", "note": "This is one small glass. Its step scatters from glass to glass by 0.6 to 1.2 V, depending on the layer, so only the mean of many is a prediction. A state's shares are as the DFT code divides it among the atoms, and another division would give other shares.", "zero_of_the_shifts": "The blank only adds HfO₂ to HfO₂, which should shift nothing, yet its vacuum step lies 0.26 ± 0.05 V from that of the stack with no layer, for an unknown cause. So the zero of these shifts is unsure by about that much, and those from the blank were mostly more negative than the measured ones. This layer's mean shift is negative from the blank and positive from the stack with no layer, so the calculation doesn't show which way it moves a threshold.", "threshold_shift_of_all_cells_V": {"mean": -0.092, "standard_error": 0.061, "cells": 128, "mean_from_the_stack_with_no_layer": 0.173}, "r2SCAN": {"vacuum_step_hafnia_less_silica_eV": -1.913, "slab_gap_eV": 4.074, "highest_filled_state_shares": {"O": 0.94, "Si": 0.01, "Hf": 0.01, "Zr": 0.03, "Mg": 0.0}, "lowest_empty_state_shares": {"O": 0.39, "Si": 0.0, "Hf": 0.6, "Zr": 0.01, "Mg": 0.0}, "threshold_shift_V": 0.622, "largest_force_left_eV_per_angstrom": 0.116, "dopants": {"Mg": {"effective_coordination_number": 3.98, "oxygen_bond_angstrom": 1.991, "share_of_its_oxygens_on_Si": 0.25, "share_of_its_oxygens_on_Hf": 0.75}, "Zr": {"effective_coordination_number": 5.09, "oxygen_bond_angstrom": 2.077, "share_of_its_oxygens_on_Si": 0.44, "share_of_its_oxygens_on_Hf": 0.63}}, "Si_O_Si_bridges": 41, "oxygens_on_one_Si": 15, "O_O_bonds": 0}, "structure_from_the_learned_potentials": {"cell_angstrom": [10.5, 10.5, 29.0], "elements": "O Si O Si O O O Si Si Si Si O O O O O O O Si O O O O O O O O Si Si O O O Si Si Si Si O O O O O Si O Si Si O O Si O O O Si Si Si O O Si O O O O O O O O O O Si Si O O Si O O O Hf Hf O O O O Hf Hf O O Hf O O O Hf Hf O Hf O O O O O O Hf Hf Hf O Hf Hf O O O O O O O O O Hf Hf Hf O O O O Hf Hf O O O Hf O O Hf O Hf Hf O Hf O O O O Hf O O O O Zr O Zr O Zr O O O O O O Mg Mg O Zr O Zr O O Zr O O", "tags": "0001110010001000011100110010001011000011000011100001111111001111101111101221112211222212211111211122221112111111111222212222221111212121221222221111111111111111111111", "positions_angstrom": [[5.39, 8.342, 5.939], [2.246, 3.444, 6.022], [2.34, 6.485, 8.007], [2.199, 8.656, 11.698], [8.721, 4.942, 10.689], [5.374, 10.258, 12.351], [1.194, 2.421, 5.305], [0.856, 8.887, 6.521], [7.836, 3.755, 9.957], [4.861, 2.137, 6.637], [2.404, 6.354, 6.378], [0.125, 1.775, 7.63], [9.648, 8.861, 10.653], [1.341, 10.381, 6.083], [5.27, 7.155, 8.254], [6.27, 3.005, 6.649], [5.158, 4.375, 8.497], [3.793, 3.116, 10.563], [1.272, 1.132, 11.252], [2.2, 3.012, 15.223], [3.773, 2.955, 5.73], [7.704, 4.504, 8.533], [8.948, 9.405, 13.335], [3.174, 4.244, 12.932], [3.962, 6.274, 6.009], [1.108, 8.76, 8.118], [2.385, 7.847, 10.322], [6.443, 4.4, 7.502], [5.823, 9.786, 6.552], [7.312, 9.922, 5.963], [7.883, 0.091, 10.577], [1.628, 7.661, 5.782], [2.881, 4.335, 14.514], [8.653, 1.318, 11.312], [0.986, 2.712, 8.61], [5.941, 8.342, 9.11], [6.418, 5.698, 6.51], [5.719, 9.681, 8.181], [1.953, 10.182, 11.316], [0.855, 8.167, 12.535], [4.353, 1.982, 8.188], [0.433, 1.247, 6.126], [5.031, 0.62, 6.079], [8.786, 10.09, 6.516], [7.3, 2.513, 16.117], [5.113, 8.474, 10.455], [6.022, 6.856, 15.271], [1.553, 7.498, 9.02], [9.752, 8.802, 6.253], [9.444, 0.815, 5.664], [1.853, 4.984, 5.687], [3.503, 2.867, 12.145], [10.313, 5.179, 10.27], [5.09, 8.717, 12.046], [10.218, 1.02, 11.714], [2.106, 2.043, 12.282], [9.714, 8.457, 12.254], [6.342, 3.05, 10.213], [0.121, 3.906, 9.257], [8.699, 10.322, 8.132], [7.542, 8.224, 9.325], [6.201, 7.751, 12.689], [2.203, 5.816, 14.629], [0.249, 6.559, 9.493], [1.485, 1.72, 9.774], [2.088, 3.343, 7.621], [0.582, 5.244, 11.718], [8.517, 9.497, 9.583], [4.889, 3.053, 9.386], [8.758, 2.454, 10.183], [6.573, 9.772, 14.74], [5.295, 6.881, 6.652], [4.715, 2.236, 12.962], [7.96, 0.712, 23.691], [7.632, 9.462, 21.878], [5.267, 5.906, 19.53], [3.843, 2.424, 16.617], [0.913, 4.306, 19.986], [10.401, 0.717, 23.64], [5.103, 9.468, 21.682], [8.603, 9.258, 16.566], [2.136, 6.062, 19.26], [1.269, 4.212, 22.166], [2.709, 4.211, 23.693], [5.15, 7.716, 23.64], [9.106, 5.962, 23.266], [4.181, 4.394, 15.522], [7.96, 4.212, 23.695], [2.382, 2.462, 21.879], [0.183, 2.401, 19.158], [7.378, 7.966, 14.226], [8.584, 1.743, 15.303], [7.022, 2.547, 19.15], [1.267, 9.403, 17.834], [2.71, 0.711, 23.693], [3.49, 0.55, 16.199], [6.293, 7.683, 20.084], [2.678, 6.13, 17.416], [7.632, 2.463, 21.879], [3.854, 5.961, 23.268], [3.855, 9.46, 23.266], [6.519, 4.213, 22.168], [10.329, 4.224, 14.331], [9.424, 5.436, 19.607], [4.829, 9.166, 19.608], [2.382, 9.462, 21.878], [3.628, 4.651, 19.729], [8.245, 6.072, 18.103], [9.204, 8.549, 18.941], [3.871, 0.393, 19.755], [1.207, 7.753, 20.12], [6.457, 4.313, 20.07], [1.306, 0.901, 20.086], [5.803, 1.856, 15.615], [3.537, 2.31, 19.762], [1.268, 0.712, 22.167], [9.106, 2.462, 23.268], [10.401, 4.217, 23.637], [10.355, 2.469, 21.682], [3.78, 7.44, 19.49], [7.96, 7.712, 23.692], [1.27, 7.712, 22.164], [9.105, 9.462, 23.267], [2.71, 7.71, 23.691], [10.354, 9.471, 21.681], [10.353, 5.971, 21.681], [4.012, 6.489, 16.075], [5.881, 9.425, 17.92], [0.578, 8.002, 15.592], [0.337, 9.567, 19.567], [2.382, 5.961, 21.878], [7.83, 10.052, 18.345], [6.519, 7.712, 22.167], [6.768, 0.641, 19.963], [6.519, 0.711, 22.166], [5.403, 5.909, 17.527], [7.632, 5.961, 21.88], [10.401, 7.717, 23.637], [4.999, 2.499, 18.393], [3.855, 2.461, 23.268], [5.104, 2.468, 21.684], [5.15, 4.216, 23.639], [5.15, 0.714, 23.639], [5.103, 5.971, 21.683], [1.863, 9.55, 16.01], [7.794, 1.686, 12.609], [6.183, 1.068, 13.566], [0.23, 6.155, 18.324], [0.076, 2.511, 15.39], [7.336, 3.914, 15.14], [9.509, 0.663, 19.069], [0.578, 0.493, 15.222], [8.638, 6.685, 15.489], [8.937, 3.499, 19.497], [10.415, 2.852, 17.254], [5.117, 9.832, 16.146], [9.164, 10.374, 15.043], [7.466, 1.321, 17.471], [7.165, 5.457, 16.375], [3.541, 8.397, 12.554], [9.713, 7.555, 17.029], [3.643, 8.45, 15.853], [2.412, 2.485, 18.148], [0.28, 5.907, 13.552], [7.167, 3.606, 17.42], [9.124, 7.033, 12.83]]}, "structure_after_r2SCAN": {"cell_angstrom": [10.5, 10.5, 29.0], "elements": "O Si O Si O O O Si Si Si Si O O O O O O O Si O O O O O O O O Si Si O O O Si Si Si Si O O O O O Si O Si Si O O Si O O O Si Si Si O O Si O O O O O O O O O O Si Si O O Si O O O Hf Hf O O O O Hf Hf O O Hf O O O Hf Hf O Hf O O O O O O Hf Hf Hf O Hf Hf O O O O O O O O O Hf Hf Hf O O O O Hf Hf O O O Hf O O Hf O Hf Hf O Hf O O O O Hf O O O O Zr O Zr O Zr O O O O O O Mg Mg O Zr O Zr O O Zr O O", "tags": "0001110010001000011100110010001011000011000011100001111111001111101111101221112211222212211111211122221112111111111222212222221111212121221222221111111111111111111111", "positions_angstrom": [[5.39, 8.342, 5.939], [2.246, 3.444, 6.022], [2.34, 6.485, 8.007], [2.295, 8.742, 11.64], [8.748, 4.871, 10.72], [5.384, 10.341, 12.244], [1.194, 2.421, 5.305], [0.856, 8.887, 6.521], [7.86, 3.731, 9.934], [4.861, 2.137, 6.637], [2.404, 6.354, 6.378], [0.125, 1.775, 7.63], [9.757, 8.92, 10.506], [1.341, 10.381, 6.083], [5.27, 7.155, 8.254], [6.27, 3.005, 6.649], [5.158, 4.375, 8.497], [3.806, 3.047, 10.528], [1.303, 1.197, 11.236], [2.499, 3.156, 15.05], [3.773, 2.955, 5.73], [7.704, 4.504, 8.533], [9.107, 9.553, 13.168], [3.312, 4.389, 12.739], [3.962, 6.274, 6.009], [1.108, 8.76, 8.118], [2.436, 7.949, 10.258], [6.443, 4.4, 7.502], [5.823, 9.786, 6.552], [7.312, 9.922, 5.963], [7.894, 0.049, 10.593], [1.628, 7.661, 5.782], [3.135, 4.5, 14.334], [8.68, 1.321, 11.227], [0.986, 2.712, 8.61], [5.941, 8.342, 9.11], [6.418, 5.698, 6.51], [5.719, 9.681, 8.181], [2.086, 10.301, 11.384], [0.937, 8.251, 12.425], [4.353, 1.982, 8.188], [0.433, 1.247, 6.126], [5.031, 0.62, 6.079], [8.786, 10.09, 6.516], [7.623, 2.698, 15.861], [5.096, 8.485, 10.433], [6.316, 7.046, 15.163], [1.553, 7.498, 9.02], [9.752, 8.802, 6.253], [9.444, 0.815, 5.664], [1.853, 4.984, 5.687], [3.488, 2.916, 12.104], [10.348, 5.17, 10.347], [5.14, 8.786, 12.006], [10.243, 1.046, 11.64], [2.018, 2.215, 12.267], [9.826, 8.553, 12.101], [6.356, 3.05, 10.211], [0.121, 3.906, 9.257], [8.699, 10.322, 8.132], [7.541, 8.222, 9.337], [6.304, 7.875, 12.621], [2.502, 5.98, 14.505], [0.288, 6.55, 9.546], [1.53, 1.712, 9.742], [2.088, 3.343, 7.621], [0.563, 5.325, 11.816], [8.524, 9.497, 9.548], [4.913, 3.038, 9.371], [8.751, 2.39, 10.034], [6.762, 9.933, 14.567], [5.295, 6.881, 6.652], [4.602, 2.232, 13.016], [8.357, 0.888, 23.443], [8.029, 9.638, 21.63], [5.637, 6.081, 19.29], [4.16, 2.531, 16.359], [1.306, 4.458, 19.76], [10.798, 0.893, 23.392], [5.5, 9.645, 21.433], [8.895, 9.396, 16.333], [2.481, 6.212, 19.065], [1.667, 4.388, 21.918], [3.106, 4.387, 23.445], [5.547, 7.893, 23.392], [9.503, 6.139, 23.018], [4.487, 4.522, 15.27], [8.357, 4.388, 23.447], [2.78, 2.638, 21.63], [0.56, 2.544, 18.981], [7.609, 8.12, 14.042], [8.923, 1.974, 15.078], [7.422, 2.72, 18.884], [1.269, 9.335, 17.44], [3.107, 0.888, 23.444], [3.739, 0.65, 15.962], [6.654, 7.867, 19.844], [3.017, 6.195, 17.236], [8.029, 2.64, 21.631], [4.252, 6.138, 23.019], [4.252, 9.637, 23.018], [6.917, 4.39, 21.92], [10.597, 4.474, 14.474], [9.737, 5.61, 19.388], [5.155, 9.337, 19.397], [2.779, 9.638, 21.63], [4.015, 4.82, 19.543], [8.587, 6.273, 17.881], [9.465, 8.707, 18.765], [4.248, 0.593, 19.533], [1.591, 7.96, 19.872], [6.866, 4.502, 19.817], [1.636, 0.989, 19.832], [6.097, 2.045, 15.434], [3.992, 2.546, 19.515], [1.666, 0.889, 21.919], [9.503, 2.639, 23.02], [10.798, 4.394, 23.389], [10.752, 2.646, 21.434], [4.134, 7.604, 19.239], [8.358, 7.888, 23.444], [1.667, 7.889, 21.916], [9.502, 9.638, 23.019], [3.107, 7.887, 23.442], [10.751, 9.648, 21.433], [10.75, 6.147, 21.433], [4.312, 6.574, 15.87], [6.186, 9.581, 17.706], [0.832, 8.0, 15.222], [0.621, 9.715, 19.318], [2.779, 6.137, 21.63], [8.133, 10.22, 18.116], [6.916, 7.889, 21.918], [7.134, 0.822, 19.725], [6.916, 0.888, 21.918], [5.732, 5.955, 17.305], [8.03, 6.138, 21.632], [10.798, 7.894, 23.389], [5.412, 2.701, 18.134], [4.252, 2.638, 23.02], [5.502, 2.644, 21.436], [5.547, 4.393, 23.391], [5.548, 0.89, 23.39], [5.5, 6.147, 21.435], [2.078, 9.599, 15.68], [7.831, 1.785, 12.502], [6.219, 1.157, 13.433], [0.56, 6.343, 18.149], [0.424, 2.639, 15.203], [7.524, 4.098, 14.888], [9.822, 0.826, 18.85], [0.84, 0.568, 14.951], [8.98, 6.82, 15.251], [9.327, 3.673, 19.278], [10.804, 2.875, 17.076], [5.331, 9.875, 15.972], [9.378, 10.577, 14.818], [7.783, 1.46, 17.209], [7.501, 5.607, 16.152], [3.604, 8.444, 12.539], [10.039, 7.747, 16.854], [3.868, 8.532, 15.68], [2.818, 2.652, 17.948], [0.383, 6.177, 13.67], [7.686, 3.765, 17.178], [9.176, 7.177, 12.687]]}, "run_times": ["melt and quench of 2 cells with the learned potential PET-MAD, 64 runs (166 atoms): 2,265 to 5,915 s each on 4 vCPUs (AMD EPYC, Intel Xeon).", "r²SCAN relaxation, 128 runs (166 atoms): 116 to 1,186 s each on 16 vCPUs (AMD EPYC, Intel Xeon).", "HSE06 single point, 4 runs (166 atoms): 663 to 795 s each on 16 vCPUs (AMD EPYC, Intel Xeon)."]}